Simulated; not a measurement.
{"kind": "a ferroelectric domain wall's energy and its barrier to moving", "material": "MgTe", "phase": "wurtzite (P6₃mc), whose non-polar parent has flat hexagonal layers. That phase is assumed, and needn't be the stable one, nor switch in practice", "condition": "on its own relaxed lattice", "wall": "180° wall on (31-40), an IDB* with a kink every 3½ cells, whose step moves those kinks", "method": "Plane-wave PAW DFT at 0 K, with no applied field and no zero-point energy, in our DFT code, whose builds are named with the runs below. The main method is r²SCAN+rVV10, on whose forces the structures were relaxed. The periodic cell has 140 sites and two walls, and is 38 Å long. Its first two vectors are the single domain's, and its third was free. The two domains were joined at a plane and relaxed, from 3 starts. The learned potential PET-MAD then relaxed 15 shaken or shifted copies of one wall, and DFT tried 1 of the other forms that it found. The step is a climbing elastic band of 7 images, on which one wall moves by 1.09 Å to its next like place, everywhere at once. PET-MAD relaxed 4 starting paths, and DFT 1 of them, with steps that the potential proposed. All that was done again in r²SCAN and PBEsol, each from its own relaxed crystal. The values in LDA and HSE06 are single points on the main method's structures, stretched to each one's own lattice, which tend to agree better than separate relaxations would. Our DFT code's energies are on a 3×2×1 k-mesh through Γ, where the relaxations had it shifted, at a cutoff of 300 eV. Its search for lower electronic states was on for each of those points, which were closed shells, without spin. A real wall moves far more easily, by small nuclei and with the help of heat.", "numerical_checks": "In a few early wurtzites and PbTiO₃, VASP's wall energies and barriers on the same structures lay within 3% of these. In 19 walls a search three times as wide changed no energy by over 0.1%, and lowered no barrier by over 3.4 mJ/m² (7%). In short cells of 17 wurtzites and PbTiO₃ the RPA's wall energies lay 3 to 14% over r²SCAN's, and its barriers within 9%. In AgI, CuI and CuBr its energies were 25 to 290% higher, and its barriers up to 41%. In nine fluorites its energies lay within 3%, but for the Pbca wall's, which were about 10 mJ/m² (35 to 71%) lower, and its barriers were up to 54% higher. In longer cells GaN's values moved by under 1%, and the energy and barrier of PbTiO₃'s 90° wall by 1.5 and 11%.", "series": ["Domain walls in MgTe, on its own relaxed lattice, changing the wall", "The 180° wall on (31-40), an IDB* with a kink every 3½ cells, whose step moves those kinks, in bulk MgTe that is strained across its polar axis, changing the biaxial strain", "The 180° wall on (31-40), an IDB* with a kink every 3½ cells, whose step moves those kinks, in crystals of the wurtzite family on their own lattices, changing the crystal"], "lab_check": "No measured barrier or binding energy was found, nor any directly measured wall energy, so those are unchecked. The main method met five of six marks on walls' structure and gap, which were set beforehand. At GaN's (10-10) wall one domain's Ga layers lie 7.5 pm along c from the other's N layers, against a measured 8 ± 1 (7% less), and the wall expands by 4.7 pm, against 0 ± 4, which is the miss (1.7% of the planes' spacing; Labat et al., doi:10.1021/acsnano.5b03857). That plane is lower than (11-20), as is seen. The gap there is unchanged within 0.4%, where luminescence suggests a fall of 0.55% (arXiv:1607.04036). That met its mark only barely, so small changes of a gap shouldn't be trusted. In GaN with 31% Sc, the steps between facing columns are 2% larger for the metals, and 15% smaller for N, than those imaged in a film that its authors modelled at that share (arXiv:2312.08645).", "wall_energy_mJ_per_m2": {"r²SCAN+rVV10": 81.8, "r²SCAN": 73.5, "PBEsol": 72.0, "LDA": 80.5, "HSE06": 70.9}, "barrier_to_one_step_mJ_per_m2": {"r²SCAN+rVV10": 41.0, "r²SCAN": 41.7, "PBEsol": 37.7, "LDA": 39.9, "HSE06": 39.8}, "agreement": "The methods agree on the sign of the wall's energy, and span 13% of the largest value. The methods agree on the sign of the barrier, and span 10% of the largest value.", "frame": "The wall lies in the xy plane, with the domain A above it and B below, and a step moves it upwards, so that B grows. From the non-polar parent, A's cations are shifted against its anions towards +x, and B's towards −x, and at a 90° wall both towards +z as well. A row is a line of atoms along x.", "in_r²SCAN+rVV10": {"single_domain": {"lattice_Å": {"a": 4.558, "c": 7.43}, "change_of_polarisation_as_the_wall_passes_by_Berry_phases_µC_per_cm2": 87.7}, "expansion_across_the_wall_pm": 9, "offset_of_A's_cation_lattice_from_B's_along_x_and_y_pm": [137, -1], "rows_across_the_wall": {"columns": "element, height above the wall (Å), shift along x (Å) from the middle of its three anions in the basal plane and the two along c", "rows": ["Mg -8.9 -0.921", "Mg -8.6 -0.921", "Mg -7.8 -0.921", "Mg -7.5 -0.920", "Mg -6.8 -0.925", "Mg -6.4 -0.919", "Mg -5.7 -0.926", "Mg -5.3 -0.923", "Mg -4.6 -0.926", "Mg -4.2 -0.913", "Mg -3.5 -0.915", "Mg -3.1 -0.902", "Mg -2.4 -0.845", "Mg -2.0 -0.903", "Mg -1.3 -0.849", "Mg -0.9 -0.827", "Mg -0.2 -0.835", "Mg 0.2 0.835", "Mg 0.9 0.827", "Mg 1.3 0.849", "Mg 2.0 0.903", "Mg 2.4 0.845", "Mg 3.1 0.902", "Mg 3.5 0.916", "Mg 4.2 0.913", "Mg 4.6 0.926", "Mg 5.3 0.923", "Mg 5.7 0.926", "Mg 6.4 0.919", "Mg 6.8 0.925", "Mg 7.5 0.920", "Mg 7.8 0.921", "Mg 8.6 0.921", "Mg 8.9 0.921"]}, "bonds_and_charges": {"about": "An ion's neighbours are the counter-ions within 1.27 times the mean of its three shortest bonds.", "in_a_domain": {"Mg": {"ions_by_number_of_neighbours": {"4": 2}, "shortest_mean_longest_bond_Å": [2.788, 2.789, 2.794], "least_and_most_Bader_charge": [1.61, 1.61]}, "Te": {"least_and_most_Bader_charge": [-1.61, -1.61]}}, "within_2.9_Å_of_the_wall": {"Mg": {"ions_by_number_of_neighbours": {"4": 10}, "shortest_mean_longest_bond_Å": [2.767, 2.788, 2.812], "least_and_most_Bader_charge": [1.61, 1.61]}, "Te": {"least_and_most_Bader_charge": [-1.61, -1.61]}}, "the_same_at_the_top_of_the_step": {"Mg": {"ions_by_number_of_neighbours": {"3": 1, "4": 10}, "shortest_mean_longest_bond_Å": [2.733, 2.784, 2.839], "least_and_most_Bader_charge": [1.6, 1.61]}, "Te": {"least_and_most_Bader_charge": [-1.62, -1.59]}}}, "step": {"wall's_area_in_the_cell_Å2": 122.1, "images'_energies_meV": [0, 139, 312, 207, 100, 207, 312, 139, 0], "share_of_the_step's_dipole_by_formal_charges": [0.0, 0.1, 0.27, 0.4, 0.5, 0.6, 0.74, 0.9, 1.0], "furthest_move": "Mg, by 1.39 Å", "order": "The cell's 2 moving rows go one after another.", "field_that_would_tilt_every_image_below_the_start_to_first_order_MV_per_cm": 20.0}}, "in_r²SCAN": {"lattice_Å": {"a": 4.577, "c": 7.457}, "change_of_polarisation_as_the_wall_passes_by_Berry_phases_µC_per_cm2": 86.9}, "in_PBEsol": {"lattice_Å": {"a": 4.561, "c": 7.41}, "change_of_polarisation_as_the_wall_passes_by_Berry_phases_µC_per_cm2": 87.2}, "band_edges": {"about": "On the k-mesh, with the potentials lined up in the middles of the domains.", "r²SCAN+rVV10": {"gap_of_a_single_domain_eV": 3.161, "gap_of_the_cell_with_walls_eV": 3.113, "shifts_of_its_valence_and_conduction_edges_eV": [0.06, 0.02]}, "HSE06": {"gap_of_a_single_domain_eV": 3.319, "gap_of_the_cell_with_walls_eV": 3.272, "shifts_of_its_valence_and_conduction_edges_eV": [0.06, 0.02]}}, "structure_in_r²SCAN+rVV10": {"about": "The atoms within 5.5 Å of the plane where the domains were joined, in Å.", "cell": [[7.43, 0.0, 0.0], [0.0, 16.433, 0.0], [0.0, 9.467, 38.489]], "atoms": ["Mg -0.768 8.102 -5.331", "Te 3.869 8.079 -5.339", "Mg 2.943 10.605 -4.609", "Te 0.150 10.624 -4.576", "Mg -0.760 3.686 -4.232", "Te 3.879 3.660 -4.266", "Mg 2.954 6.173 -3.518", "Te 0.164 6.207 -3.508", "Mg -0.760 -0.751 -3.114", "Te 3.879 -0.777 -3.165", "Mg 2.923 1.743 -2.499", "Te 0.115 1.782 -2.409", "Mg -0.760 11.261 -2.010", "Te 3.880 11.229 -2.059", "Mg 2.921 13.746 -1.391", "Te 0.115 13.789 -1.287", "Mg -0.778 6.879 -0.980", "Te 3.842 6.808 -0.964", "Mg 2.930 9.326 -0.268", "Te 0.123 9.371 -0.184", "Mg 0.617 2.412 0.269", "Te 3.425 2.367 0.185", "Mg 4.324 4.860 0.980", "Te -0.295 4.930 0.964", "Mg 0.626 14.425 1.393", "Te 3.432 14.382 1.290", "Mg 4.307 0.478 2.012", "Te -0.333 0.510 2.061", "Mg 0.624 9.996 2.500", "Te 3.432 9.956 2.410", "Mg 4.307 12.490 3.118", "Te -0.332 12.515 3.167", "Mg 0.593 5.565 3.518", "Te 3.383 5.531 3.509", "Mg 4.307 8.052 4.233", "Te -0.333 8.078 4.265", "Mg 0.603 1.132 4.612", "Te 3.397 1.113 4.578", "Mg 4.314 3.637 5.331", "Te -0.322 3.659 5.339"]}, "run_times": ["r²SCAN+rVV10 relaxation of the unit cell in our DFT code, with starts or steps proposed by the learned potential PET-MAD, and its Berry phases (4 atoms): 52 s on 8 vCPUs (Intel Xeon).", "r²SCAN+rVV10 relaxations and elastic bands of a clean wall in our DFT code, with starts or steps proposed by the learned potential PET-MAD (140 atoms): 2,935 s on 16 vCPUs (Intel Xeon).", "r²SCAN+rVV10 single points in our DFT code, with a search for lower electronic states (140 atoms): 299 s on 16 vCPUs (Intel Xeon).", "LDA relaxation of the unit cell in our DFT code, with starts or steps proposed by the learned potential PET-MAD, and its Berry phases (4 atoms): 20 s on 8 vCPUs (AMD EPYC).", "LDA single points in our DFT code, with a search for lower electronic states (140 atoms): 207 s on 16 vCPUs (Intel Xeon).", "HSE06 relaxation of the unit cell in our DFT code, with starts or steps proposed by the learned potential PET-MAD (4 atoms): 129 s on 8 vCPUs (Intel Xeon).", "HSE06 single points in our DFT code, with a search for lower electronic states (140 atoms): 69 s on one H100.", "r²SCAN relaxation of the unit cell in our DFT code, with starts or steps proposed by the learned potential PET-MAD, and its Berry phases (4 atoms): 26 s on 8 vCPUs (AMD EPYC).", "r²SCAN relaxations and elastic bands of a clean wall in our DFT code, with starts or steps proposed by the learned potential PET-MAD (140 atoms): 2,088 s on 16 vCPUs (AMD EPYC).", "r²SCAN single points in our DFT code, with a search for lower electronic states (140 atoms): 322 s on 16 vCPUs (Intel Xeon).", "PBEsol relaxation of the unit cell in our DFT code, with starts or steps proposed by the learned potential PET-MAD, and its Berry phases (4 atoms): 16 s on 8 vCPUs (AMD EPYC).", "PBEsol relaxations and elastic bands of a clean wall in our DFT code, with starts or steps proposed by the learned potential PET-MAD (140 atoms): 986 s on 16 vCPUs (AMD EPYC).", "PBEsol single points in our DFT code, with a search for lower electronic states (140 atoms): 355 s on 16 vCPUs (Intel Xeon)."]}